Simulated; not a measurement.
{"series": "On α-AlF₃(01-12) at its fivefold site, AlL₃ hands one L to one Al atom, and leaves with one of the surface's halogen atoms", "what_changes": "the ligand L", "about": "These values are gathered from the members' own records, and the series may have further members that aren't given here. A pair of members is compared in the methods that have both. The methods disagree on it if two put it in opposite orders, each by more than any stated margin, and it's otherwise too close to tell if one is within that margin. Signs are counted likewise. A percentage is null where the mean size is within the margin. Agreement between methods doesn't show that they're right.", "quantities": [{"quantity": "the largest rise on the whole way from the reactants to the products, any desorption included, in eV", "methods_and_checks": ["A model of a step in thermal atomic layer etching. Materials and reagents are varied systematically, so this pair needn't be a known or workable etch. A star marks what is bound to the surface. Each gas is the one written molecule, though some would condense or form dimers, as those of Al and Ga do strongly. Plane-wave PAW DFT on slabs in the DFT code, with no zero-point terms. A learned potential proposed the structures, r²SCAN+rVV10 converged them, and any other method is a single point on those. This sort missed our check against the temperatures at which chlorosilanes begin to exchange Cl for F on fluoride powders, which tests only an order. Over 14 cases, the path's highest point over the free reagent in r²SCAN+rVV10 put 16 of 22 like pairs (73%) in the measured order, where the mark was 75% and chance gives 50%. No other reagent or sort of surface was tested. Si(CH₃)₄, which doesn't react, lay above SiCl₄ on 5 of the 5 fluorides that have both values, where the mark was 5 of 6. No single step's measured barrier was found. RPBE has no dispersion term, so can put a state that dispersion binds, as it does a large adsorbed molecule, far too high. The methods' agreement is therefore also counted without it. A search with twice the effort and another seed led DFT to a highest saddle or a product over 0.1 eV lower in 8 of 28 repeated cases (by up to 1.19 eV), and to another sort of outcome in 3. On bare oxides alone, it found a lower one in 4 of 7. "], "members": [{"member": "CH₃", "note": "F* + Al(CH₃)₃ → CH₃* + AlF(CH₃)₂. Al goes to a terminal F that isn't bonded to that Al atom. In r²SCAN+rVV10 it is the leaving molecule's desorption (with any later settling of the surface), after the exchange, from the most strongly bound state that a separate search found, into which no path was calculated. Along the path alone it's 2.66 eV. No saddle was found on its path. Its own record lists a doubt.", "r²SCAN+rVV10": 3.14, "HSE06-D3(BJ)": 2.98, "rev-vdW-DF2": 2.73, "RPBE": 1.86, "ωB97M-V": 3.04}, {"member": "Cl", "note": "F* + AlCl₃ → Cl* + AlFCl₂. Al goes to a terminal F that isn't bonded to that Al atom. Once the gas had left, the ligand moved to another atom. The path was followed only to where the leaving halogen is still bonded to the surface, so a saddle may follow, and the rise may be larger. No saddle was found on its path. Its own record lists a doubt.", "r²SCAN+rVV10": 3.0, "HSE06-D3(BJ)": 2.8, "rev-vdW-DF2": 2.48, "RPBE": 1.27, "ωB97M-V": 2.88}, {"member": "C₂H₅", "note": "F* + Al(C₂H₅)₃ → C₂H₅* + AlF(C₂H₅)₂. Al goes to a bridging F of the same Al atom. The path's last stretch only trades one F for another, and may not be needed. In r²SCAN+rVV10 this path's own products lie 2.4 eV above the saddle. No path was converged up to one of its minima, so a higher saddle may lie there. Its path ends far above the lowest product."}], "agreement": {"margin": 0.03, "all methods but RPBE": {"on_each_member's_sign": {"agree": 2, "disagree": 0}, "on_each_pair's_order": {"agree": 1, "disagree": 0}}, "all methods": {"on_each_member's_sign": {"agree": 2, "disagree": 0}, "on_each_pair's_order": {"agree": 1, "disagree": 0}}, "HSE06-D3(BJ) against r²SCAN+rVV10": {"on_each_member's_sign": {"agree": 2, "disagree": 0}, "on_each_pair's_order": {"agree": 1, "disagree": 0}, "mean_difference": -0.18, "mean_absolute_difference_as_percent_of_the_mean_size": 5.9, "mean_absolute_difference_in_changes_between_members_as_percent_of_their_mean_size": 28.6}, "rev-vdW-DF2 against r²SCAN+rVV10": {"on_each_member's_sign": {"agree": 2, "disagree": 0}, "on_each_pair's_order": {"agree": 1, "disagree": 0}, "mean_difference": -0.465, "mean_absolute_difference_as_percent_of_the_mean_size": 15.1, "mean_absolute_difference_in_changes_between_members_as_percent_of_their_mean_size": 78.6}, "ωB97M-V against r²SCAN+rVV10": {"on_each_member's_sign": {"agree": 2, "disagree": 0}, "on_each_pair's_order": {"agree": 1, "disagree": 0}, "mean_difference": -0.11, "mean_absolute_difference_as_percent_of_the_mean_size": 3.6, "mean_absolute_difference_in_changes_between_members_as_percent_of_their_mean_size": 14.3}, "RPBE against r²SCAN+rVV10": {"on_each_member's_sign": {"agree": 2, "disagree": 0}, "on_each_pair's_order": {"agree": 1, "disagree": 0}, "mean_difference": -1.5, "mean_absolute_difference_as_percent_of_the_mean_size": 49.0, "mean_absolute_difference_in_changes_between_members_as_percent_of_their_mean_size": 321.4}}}, {"quantity": "the adsorption energy, in eV", "methods_and_checks": ["A model of a step in thermal atomic layer etching. Materials and reagents are varied systematically, so this pair needn't be a known or workable etch. A star marks what is bound to the surface. Each gas is the one written molecule, though some would condense or form dimers, as those of Al and Ga do strongly. Plane-wave PAW DFT on slabs in the DFT code, with no zero-point terms. A learned potential proposed the structures, r²SCAN+rVV10 converged them, and any other method is a single point on those. This sort missed our check against the temperatures at which chlorosilanes begin to exchange Cl for F on fluoride powders, which tests only an order. Over 14 cases, the path's highest point over the free reagent in r²SCAN+rVV10 put 16 of 22 like pairs (73%) in the measured order, where the mark was 75% and chance gives 50%. No other reagent or sort of surface was tested. Si(CH₃)₄, which doesn't react, lay above SiCl₄ on 5 of the 5 fluorides that have both values, where the mark was 5 of 6. No single step's measured barrier was found. RPBE has no dispersion term, so can put a state that dispersion binds, as it does a large adsorbed molecule, far too high. The methods' agreement is therefore also counted without it. A search with twice the effort and another seed led DFT to a highest saddle or a product over 0.1 eV lower in 8 of 28 repeated cases (by up to 1.19 eV), and to another sort of outcome in 3. On bare oxides alone, it found a lower one in 4 of 7. "], "members": [{"member": "CH₃", "note": "F* + Al(CH₃)₃ → CH₃* + AlF(CH₃)₂. The gas is bound as an adduct, by its Al to the surface's F. Its own record lists a doubt.", "r²SCAN+rVV10": -1.95, "HSE06-D3(BJ)": -1.83, "rev-vdW-DF2": -1.63, "RPBE": -0.65, "ωB97M-V": -1.87}, {"member": "Cl", "note": "F* + AlCl₃ → Cl* + AlFCl₂. The gas is bound as an adduct, by its Al to the surface's F. Once the gas had left, the ligand moved to another atom. Its own record lists a doubt.", "r²SCAN+rVV10": -2.88, "HSE06-D3(BJ)": -2.7, "rev-vdW-DF2": -2.38, "RPBE": -1.06, "ωB97M-V": -2.79}, {"member": "C₂H₅", "note": "F* + Al(C₂H₅)₃ → C₂H₅* + AlF(C₂H₅)₂. The gas is bound as an adduct, by its Al to the surface's F. Its own record lists a doubt.", "r²SCAN+rVV10": -2.32, "HSE06-D3(BJ)": -2.14, "rev-vdW-DF2": -1.91, "RPBE": -0.35, "ωB97M-V": -2.23}], "agreement": {"margin": 0.03, "all methods but RPBE": {"on_each_member's_sign": {"agree": 3, "disagree": 0}, "on_each_pair's_order": {"agree": 3, "disagree": 0}}, "all methods": {"on_each_member's_sign": {"agree": 3, "disagree": 0}, "on_each_pair's_order": {"agree": 2, "disagree": 1}}, "HSE06-D3(BJ) against r²SCAN+rVV10": {"on_each_member's_sign": {"agree": 3, "disagree": 0}, "on_each_pair's_order": {"agree": 3, "disagree": 0}, "mean_difference": 0.16, "mean_absolute_difference_as_percent_of_the_mean_size": 6.7, "mean_absolute_difference_in_changes_between_members_as_percent_of_their_mean_size": 6.5}, "rev-vdW-DF2 against r²SCAN+rVV10": {"on_each_member's_sign": {"agree": 3, "disagree": 0}, "on_each_pair's_order": {"agree": 3, "disagree": 0}, "mean_difference": 0.41, "mean_absolute_difference_as_percent_of_the_mean_size": 17.2, "mean_absolute_difference_in_changes_between_members_as_percent_of_their_mean_size": 19.4}, "ωB97M-V against r²SCAN+rVV10": {"on_each_member's_sign": {"agree": 3, "disagree": 0}, "on_each_pair's_order": {"agree": 3, "disagree": 0}, "mean_difference": 0.0867, "mean_absolute_difference_as_percent_of_the_mean_size": 3.6, "mean_absolute_difference_in_changes_between_members_as_percent_of_their_mean_size": 1.1}, "RPBE against r²SCAN+rVV10": {"on_each_member's_sign": {"agree": 3, "disagree": 0}, "on_each_pair's_order": {"agree": 2, "disagree": 1}, "mean_difference": 1.7, "mean_absolute_difference_as_percent_of_the_mean_size": 71.2, "mean_absolute_difference_in_changes_between_members_as_percent_of_their_mean_size": 72.0}}}, {"quantity": "the reaction energy, in eV", "methods_and_checks": ["A model of a step in thermal atomic layer etching. Materials and reagents are varied systematically, so this pair needn't be a known or workable etch. A star marks what is bound to the surface. Each gas is the one written molecule, though some would condense or form dimers, as those of Al and Ga do strongly. Plane-wave PAW DFT on slabs in the DFT code, with no zero-point terms. A learned potential proposed the structures, r²SCAN+rVV10 converged them, and any other method is a single point on those. This sort missed our check against the temperatures at which chlorosilanes begin to exchange Cl for F on fluoride powders, which tests only an order. Over 14 cases, the path's highest point over the free reagent in r²SCAN+rVV10 put 16 of 22 like pairs (73%) in the measured order, where the mark was 75% and chance gives 50%. No other reagent or sort of surface was tested. Si(CH₃)₄, which doesn't react, lay above SiCl₄ on 5 of the 5 fluorides that have both values, where the mark was 5 of 6. No single step's measured barrier was found. RPBE has no dispersion term, so can put a state that dispersion binds, as it does a large adsorbed molecule, far too high. The methods' agreement is therefore also counted without it. A search with twice the effort and another seed led DFT to a highest saddle or a product over 0.1 eV lower in 8 of 28 repeated cases (by up to 1.19 eV), and to another sort of outcome in 3. On bare oxides alone, it found a lower one in 4 of 7. "], "members": [{"member": "CH₃", "note": "F* + Al(CH₃)₃ → CH₃* + AlF(CH₃)₂. Its own record lists a doubt.", "r²SCAN+rVV10": 0.71, "HSE06-D3(BJ)": 0.72, "rev-vdW-DF2": 0.62, "RPBE": 0.78, "ωB97M-V": 0.66}, {"member": "Cl", "note": "F* + AlCl₃ → Cl* + AlFCl₂. Once the gas had left, the ligand moved to another atom. A first search with the ligand held on the reacting atom put it 0.6 eV higher in r²SCAN+rVV10. Its own record lists a doubt.", "r²SCAN+rVV10": 0.12, "HSE06-D3(BJ)": 0.09, "rev-vdW-DF2": 0.1, "RPBE": 0.2, "ωB97M-V": 0.08}, {"member": "C₂H₅", "note": "F* + Al(C₂H₅)₃ → C₂H₅* + AlF(C₂H₅)₂. The surface after is in the lowest form that was found with the ligand on that atom, and not the path's own. Its own record lists a doubt.", "r²SCAN+rVV10": 0.36, "rev-vdW-DF2": 0.34, "RPBE": 0.73, "HSE06-D3(BJ)": 0.41, "ωB97M-V": 0.36}], "agreement": {"margin": 0.03, "all methods but RPBE": {"on_each_member's_sign": {"agree": 3, "disagree": 0}, "on_each_pair's_order": {"agree": 3, "disagree": 0}}, "all methods": {"on_each_member's_sign": {"agree": 3, "disagree": 0}, "on_each_pair's_order": {"agree": 3, "disagree": 0}}, "HSE06-D3(BJ) against r²SCAN+rVV10": {"on_each_member's_sign": {"agree": 3, "disagree": 0}, "on_each_pair's_order": {"agree": 3, "disagree": 0}, "mean_difference": 0.01, "mean_absolute_difference_as_percent_of_the_mean_size": 7.6, "mean_absolute_difference_in_changes_between_members_as_percent_of_their_mean_size": 13.6}, "rev-vdW-DF2 against r²SCAN+rVV10": {"on_each_member's_sign": {"agree": 3, "disagree": 0}, "on_each_pair's_order": {"agree": 3, "disagree": 0}, "mean_difference": -0.0433, "mean_absolute_difference_as_percent_of_the_mean_size": 10.9, "mean_absolute_difference_in_changes_between_members_as_percent_of_their_mean_size": 11.9}, "ωB97M-V against r²SCAN+rVV10": {"on_each_member's_sign": {"agree": 3, "disagree": 0}, "on_each_pair's_order": {"agree": 3, "disagree": 0}, "mean_difference": -0.03, "mean_absolute_difference_as_percent_of_the_mean_size": 7.6, "mean_absolute_difference_in_changes_between_members_as_percent_of_their_mean_size": 8.5}, "RPBE against r²SCAN+rVV10": {"on_each_member's_sign": {"agree": 3, "disagree": 0}, "on_each_pair's_order": {"agree": 3, "disagree": 0}, "mean_difference": 0.173, "mean_absolute_difference_as_percent_of_the_mean_size": 43.7, "mean_absolute_difference_in_changes_between_members_as_percent_of_their_mean_size": 50.8}}}]}